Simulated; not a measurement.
{"formula": "Ti3CS3", "space_group": "P2_1/m", "property": "plasma frequency and Fermi velocity", "method": {"name": "r²SCAN", "program": "The DFT code and BoltzTraP2 26.3.1", "known_error": "In our tests on 28 metals, its plasma frequencies missed the measured ones by 13% in the median and were mostly too high, most of all in the magnets Fe and FeSn, at 1.7 and 2.6 times the measured."}, "notes": ["BoltzTraP2 interpolated the bands from 14952 irreducible k-points. The sums over the Fermi surface are at 300 K, without spin–orbit coupling. The plasma frequency is Drude's, unscreened. All electrons are taken to have one mean free path λ, which isn't calculated. Correlations that make electrons heavier are left out."], "values": {"plasma_frequency_eV": 1.95, "rms_fermi_velocity_1e5_m_per_s": 2.84, "resistivity_times_mean_free_path_1e-16_ohm_m2": 40.2, "lowest_plasma_frequency_eV": 0.79, "highest_plasma_frequency_eV": 3.08, "resistivity_times_mean_free_path_along_best_axis_1e-16_ohm_m2": 16.8, "resistivity_times_mean_free_path_along_worst_axis_1e-16_ohm_m2": 193}, "structure": {"cell": {"a": 6.842, "b": 3.29, "c": 9.484, "beta": 90.79}, "sites": [["Ti", "2e", 0.1, 0.25, 0.3895], ["Ti", "2e", 0.119, 0.25, 0.8446], ["Ti", "2e", 0.6763, 0.25, 0.3777], ["C", "2e", 0.1181, 0.25, 0.6215], ["S", "2e", 0.1318, 0.25, 0.1281], ["S", "2e", 0.6225, 0.25, 0.6259], ["S", "2e", 0.6308, 0.25, 0.1306]], "relaxed_in": "r²SCAN", "starting_structure": "a calculated one from the Alexandria database"}, "ground_state": {"method": "r²SCAN", "program": "dft", "energy_above_hull_meV_per_atom": 50, "magnetic_order": "none"}, "notes_on_the_results": {"notes": ["The plasma frequency is 3.08 eV along b, 1.10 at 10° from the normal to the ab plane and 0.79 at 10° from a, with a root mean square of 1.95. On their own k-mesh, these sums have 0.27 states per eV and atom at the Fermi level.", "The resistivity times λ is 16.8 × 10⁻¹⁶ Ω m² along b, 99.3 at 8° from the normal to the ab plane and 193 at 8° from a, with a harmonic mean of 40.2."]}, "run_times": {"this_property": ["r²SCAN single point with band energies, 24 runs (14 atoms, 216 k-points): from 13 s (bands at 104 k-points) to 44 s (bands at 1,495 k-points) on 16 vCPUs, summing to 11 min.", "BoltzTraP2, band interpolation and Boltzmann transport, 4 runs (14 atoms, 5 bands): from 2 s (270 irreducible k-points) to 18 s (1,900 irreducible k-points) on 4 vCPUs (AMD EPYC), summing to 27 s.", "BoltzTraP2, band interpolation and Boltzmann transport, 2 runs (14 atoms, 5 bands): 91 s (5,340 irreducible k-points) and 8.5 min (14,952 irreducible k-points) on 32 vCPUs (AMD EPYC).", "Together these used 8.4 vCPU-hours."]}}